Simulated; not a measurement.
{"material": "Cr₃Ga on BP(001)", "family": "metallic compounds on III–V and II–VI semiconductors", "design": {"semiconductor": "BP", "face": "(001)", "contact": "Cr3Ga"}, "name": "Cr₃Ga on BP(001)", "semiconductor": "BP", "semiconductor_face": "(001)", "contact": "Cr3Ga", "contact_structure": "relaxed from COD 1524415", "contact_space_group": "Pm-3n", "spin": "none, so any magnetic order is left out", "terminating_element": null, "segregated_element": null, "method": "Periodic cells of alternating semiconductor and contact, each with two interfaces and its own orientation of the contact, which takes the strain. The learned potential PET-MAD chose each cell's endings and arrangement. Our DFT code then relaxed all but the semiconductor's middle in r²SCAN (PAW, 480 eV). A barrier joins r²SCAN's Fermi level to the bulk's HSE06 band edges through the electrostatic potential in that middle, with spin–orbit coupling in the valence edge. It and the interface energy are means of the cell's two interfaces. The interface energy is against the bulk semiconductor and the strained contact, whose strain energy is the learned potential's, at the chemical potentials given, and against the pure element for any added atoms. A relaxation has settled once its forces are under 0.12 eV/Å and the next step promises under 0.03 eV, or once they are under 0.35 eV/Å and two steps have gained under 0.03 eV.", "check_against_measurements": {"summary": "This method failed its comparison with measurements on such contacts. Against 47 published barriers of cleanly laid contacts on III–V crystals, nearly all pure metals and two on an antimony-covered face, it was 0.30 eV off (root mean square), and 0.19 eV too low on average. The difference between two contacts on one crystal was 0.22 eV off, which is worse than the 0.17 eV of predicting none, though the difference between two semiconductors under one metal did beat that. These compounds, the ordered alloys and interface energies are unchecked. So these values are this method's, and aren't known to be a real contact's.", "properties": {}}, "notes": ["with one cell, the barrier is that of the arrangement found, and another search could give a different one", "every interface is clean and at 0 K; the search lets the outer 3 to 4 Å of each crystal mix, which for a reactive metal can take up most or all of the contact, as that may be only 11 Å thick", "the search is short and can miss the lowest arrangement, and the barriers have no image lowering or band bending", "the k-mesh is shifted to leave out the zone's centre, so states at a band's very edge aren't sampled; a negative barrier means that the Fermi level lies in the band, and its size is rough", "VASP supplied the band edges' small steps from the k-mesh to the true extrema, and the spin–orbit shift"], "caution": "Some of these results are doubtful; see the notes after them.", "electron_barrier_eV": 0.93, "hole_barrier_eV": 1.02, "hse06_band_gap_eV": 1.95, "interface_energy_J_per_m2": 1.94, "values_are": "means over the cells", "cells_without_a_result": 0, "barrier_standard_error_eV": 0.14, "barrier_standard_error_is": "from the 0.14 eV by which such a contact's cells usually scatter", "chemical_potentials_against_the_elements_eV": {"B": -0.48, "P": -0.48, "Cr": -0.03, "Ga": -0.1}, "cells": [{"contact_face": "(100)", "contact_strains_percent": [-0.5, -0.5], "area_angstrom2": 41.1, "formula": "B36Cr40Ga14P40", "electron_barrier_eV": 0.93, "hole_barrier_eV": 1.02, "interface_energy_J_per_m2": 1.94, "k_mesh": [4, 4, 1], "largest_force_eV_per_angstrom": 0.094, "relaxation_settled": true, "thickest_mixed_layer_angstrom": 0.0, "contact_atoms": 54, "contact_atoms_over_3.6_angstrom_from_the_semiconductors": 38, "structure_from_the_learned_potential": {"lattice_angstrom": [[6.409, 0.0, 0.0], [0.0, 6.409, 0.0], [1.841, -1.861, 37.555]], "species": ["Ga", "Ga", "Cr", "Cr", "Cr", "Cr", "Cr", "Cr", "Cr", "Cr", "Cr", "Cr", "Ga", "Ga", "P", "P", "P", "P", "B", "B", "B", "B", "P", "P", "P", "P", "B", "B", "B", "B", "P", "P", "P", "P", "B", "B", "B", "B", "P", "P", "P", "P", "B", "B", "B", "B", "P", "P", "P", "P", "B", "B", "B", "B", "P", "P", "P", "P", "B", "B", "B", "B", "P", "P", "P", "P", "B", "B", "B", "B", "P", "P", "P", "P", "B", "B", "B", "B", "P", "P", "P", "P", "B", "B", "B", "B", "P", "P", "P", "P", "Ga", "Ga", "Cr", "Cr", "Cr", "Cr", "Cr", "Cr", "Cr", "Cr", "Cr", "Cr", "Ga", "Ga", "Cr", "Cr", "Cr", "Cr", "Cr", "Cr", "Ga", "Ga", "Cr", "Cr", "Cr", "Cr", "Ga", "Ga", "Cr", "Cr", "Cr", "Cr", "Cr", "Cr", "Cr", "Cr", "Ga", "Ga", "Cr", "Cr"], "cartesian_positions_angstrom": [[5.551, 1.005, -14.259], [2.346, 4.209, -14.259], [6.355, 5.018, -14.221], [3.15, 1.813, -14.221], [4.754, 3.411, -14.213], [1.549, 0.206, -14.213], [0.739, 2.606, -13.045], [3.944, 5.811, -13.045], [6.392, 0.166, -12.063], [3.187, 3.371, -12.063], [4.765, 1.746, -12.03], [1.56, 4.95, -12.03], [5.556, 4.262, -11.95], [2.351, 1.058, -11.95], [1.598, 3.381, -10.292], [4.803, 0.176, -10.293], [4.786, 2.966, -10.128], [1.582, 6.171, -10.128], [3.223, 6.397, -9.08], [0.018, 3.193, -9.08], [3.178, 3.227, -9.07], [6.382, 0.022, -9.07], [3.181, 1.604, -7.947], [6.387, 4.809, -7.946], [3.23, 4.809, -7.931], [0.026, 1.604, -7.931], [4.806, 1.61, -6.818], [1.602, 4.814, -6.817], [4.811, 4.8, -6.788], [1.606, 1.595, -6.788], [1.603, -0.004, -5.665], [1.603, 3.208, -5.673], [4.808, 0.004, -5.673], [4.808, 3.2, -5.666], [3.205, 3.206, -4.534], [3.206, -0.0, -4.534], [6.411, 3.204, -4.534], [6.409, 0.001, -4.533], [3.205, 4.807, -3.399], [3.205, 1.602, -3.399], [6.409, 4.807, -3.399], [6.409, 1.602, -3.399], [4.807, 1.602, -2.266], [4.807, 4.807, -2.266], [1.602, 1.602, -2.266], [1.602, 4.807, -2.266], [4.807, 3.205, -1.133], [4.807, 0.0, -1.133], [1.602, 3.205, -1.133], [1.602, 0.0, -1.133], [0.0, 0.0, 0.0], [0.0, 3.205, 0.0], [3.205, 0.0, 0.0], [3.205, 3.205, 0.0], [0.0, 1.602, 1.133], [0.0, 4.807, 1.133], [3.205, 1.602, 1.133], [3.205, 4.807, 1.133], [1.602, 4.807, 2.266], [1.602, 1.602, 2.266], [4.807, 4.807, 2.266], [4.807, 1.602, 2.266], [1.602, 0.0, 3.399], [1.602, 3.205, 3.399], [4.807, 0.0, 3.399], [4.807, 3.205, 3.399], [3.205, 3.203, 4.534], [3.204, 0.002, 4.534], [-0.001, 3.205, 4.534], [0.0, -0.0, 4.534], [3.199, 4.806, 5.665], [3.208, 1.602, 5.674], [0.003, 4.806, 5.672], [-0.006, 1.602, 5.666], [4.798, 4.809, 6.785], [1.594, 1.604, 6.786], [4.812, 1.599, 6.822], [1.608, 4.804, 6.819], [4.808, 3.231, 7.93], [1.603, 0.026, 7.931], [4.806, 6.379, 7.947], [1.601, 3.176, 7.946], [3.225, 3.176, 9.068], [0.021, 6.381, 9.068], [6.394, 3.219, 9.083], [3.189, 0.015, 9.084], [6.151, 1.575, 10.128], [2.947, 4.779, 10.128], [3.399, 1.598, 10.283], [0.194, 4.803, 10.282], [1.04, 2.343, 11.963], [4.244, 5.548, 11.963], [4.944, 1.55, 12.045], [1.74, 4.755, 12.045], [0.153, 6.376, 12.075], [3.357, 3.171, 12.075], [5.799, 3.937, 13.058], [2.594, 0.733, 13.058], [0.194, 1.538, 14.229], [3.398, 4.743, 14.229], [1.804, 3.142, 14.235], [5.008, 6.346, 14.235], [0.994, 5.541, 14.275], [4.199, 2.337, 14.275], [2.588, 0.739, 15.3], [5.792, 3.944, 15.3], [1.794, 4.742, 16.52], [4.999, 1.537, 16.52], [3.389, 3.147, 16.516], [0.184, 6.352, 16.516], [4.192, 5.547, 16.502], [0.988, 2.343, 16.502], [2.59, 0.74, 17.672], [5.795, 3.945, 17.671], [4.989, 6.342, 18.784], [1.784, 3.138, 18.784], [0.989, 5.547, 18.786], [4.193, 2.342, 18.786], [3.398, 4.752, 18.785], [0.193, 1.547, 18.785], [2.59, 0.74, 19.897], [5.795, 3.945, 19.897], [1.794, 4.743, 21.054], [4.998, 1.538, 21.054], [3.388, 3.148, 21.051], [0.183, 6.353, 21.051], [4.193, 5.547, 21.068], [0.988, 2.342, 21.068], [2.589, 0.739, 22.268], [5.794, 3.944, 22.268]]}, "structure_relaxed_in_r2scan": {"lattice_angstrom": [[6.409, 0.0, 0.0], [0.0, 6.409, 0.0], [1.876, -1.88, 37.662]], "species": ["Ga", "Ga", "Cr", "Cr", "Cr", "Cr", "Cr", "Cr", "Cr", "Cr", "Cr", "Cr", "Ga", "Ga", "P", "P", "P", "P", "B", "B", "B", "B", "P", "P", "P", "P", "B", "B", "B", "B", "P", "P", "P", "P", "B", "B", "B", "B", "P", "P", "P", "P", "B", "B", "B", "B", "P", "P", "P", "P", "B", "B", "B", "B", "P", "P", "P", "P", "B", "B", "B", "B", "P", "P", "P", "P", "B", "B", "B", "B", "P", "P", "P", "P", "B", "B", "B", "B", "P", "P", "P", "P", "B", "B", "B", "B", "P", "P", "P", "P", "Ga", "Ga", "Cr", "Cr", "Cr", "Cr", "Cr", "Cr", "Cr", "Cr", "Cr", "Cr", "Ga", "Ga", "Cr", "Cr", "Cr", "Cr", "Cr", "Cr", "Ga", "Ga", "Cr", "Cr", "Cr", "Cr", "Ga", "Ga", "Cr", "Cr", "Cr", "Cr", "Cr", "Cr", "Cr", "Cr", "Ga", "Ga", "Cr", "Cr"], "cartesian_positions_angstrom": [[5.529, 1.032, -14.337], [2.324, 4.237, -14.337], [6.321, 5.014, -14.265], [3.116, 1.81, -14.265], [4.737, 3.444, -14.226], [1.533, 0.24, -14.226], [0.731, 2.647, -13.138], [3.935, 5.851, -13.138], [6.325, 0.198, -12.119], [3.12, 3.402, -12.119], [4.742, 1.738, -12.094], [1.538, 4.943, -12.094], [5.526, 4.268, -11.95], [2.322, 1.063, -11.95], [1.627, 3.437, -10.279], [4.831, 0.233, -10.279], [4.766, 2.948, -10.145], [1.561, 6.153, -10.145], [3.229, 6.393, -9.12], [0.024, 3.189, -9.12], [3.171, 3.226, -9.06], [6.376, 0.022, -9.06], [3.176, 1.598, -7.956], [6.382, 4.802, -7.955], [3.238, 4.814, -7.938], [0.034, 1.609, -7.938], [4.806, 1.609, -6.83], [1.602, 4.813, -6.829], [4.812, 4.798, -6.788], [1.608, 1.594, -6.788], [1.601, -0.007, -5.669], [1.607, 3.21, -5.677], [4.811, 0.005, -5.678], [4.806, 3.198, -5.67], [3.205, 3.205, -4.534], [3.207, -0.002, -4.538], [6.411, 3.203, -4.538], [6.409, 0.001, -4.534], [3.205, 4.807, -3.399], [3.205, 1.602, -3.399], [6.409, 4.807, -3.399], [6.409, 1.602, -3.399], [4.807, 1.602, -2.266], [4.807, 4.807, -2.266], [1.602, 1.602, -2.266], [1.602, 4.807, -2.266], [4.807, 3.205, -1.133], [4.807, 0.0, -1.133], [1.602, 3.205, -1.133], [1.602, 0.0, -1.133], [0.0, 0.0, 0.0], [0.0, 3.205, 0.0], [3.205, 0.0, 0.0], [3.205, 3.205, 0.0], [0.0, 1.602, 1.133], [0.0, 4.807, 1.133], [3.205, 1.602, 1.133], [3.205, 4.807, 1.133], [1.602, 4.807, 2.266], [1.602, 1.602, 2.266], [4.807, 4.807, 2.266], [4.807, 1.602, 2.266], [1.602, 0.0, 3.399], [1.602, 3.205, 3.399], [4.807, 0.0, 3.399], [4.807, 3.205, 3.399], [3.205, 3.205, 4.534], [3.203, 0.002, 4.537], [-0.002, 3.207, 4.537], [0.0, 0.0, 4.534], [3.196, 4.806, 5.668], [3.208, 1.607, 5.676], [0.003, 4.812, 5.676], [-0.009, 1.601, 5.668], [4.796, 4.813, 6.786], [1.591, 1.608, 6.786], [4.811, 1.603, 6.827], [1.606, 4.807, 6.827], [4.809, 3.239, 7.935], [1.605, 0.034, 7.935], [4.798, 6.382, 7.952], [1.594, 3.178, 7.952], [3.222, 3.172, 9.057], [0.017, 6.377, 9.057], [6.389, 3.229, 9.115], [3.184, 0.025, 9.115], [6.147, 1.562, 10.14], [2.942, 4.767, 10.14], [3.431, 1.628, 10.275], [0.227, 4.832, 10.275], [1.055, 2.329, 11.943], [4.259, 5.533, 11.943], [4.935, 1.542, 12.087], [1.731, 4.747, 12.087], [0.188, 6.333, 12.108], [3.393, 3.129, 12.108], [5.841, 3.941, 13.126], [2.637, 0.737, 13.126], [0.228, 1.54, 14.217], [3.433, 4.745, 14.217], [1.799, 3.124, 14.256], [5.004, 6.329, 14.256], [1.02, 5.536, 14.326], [4.225, 2.332, 14.326], [2.606, 0.73, 15.356], [5.811, 3.935, 15.356], [1.807, 4.716, 16.563], [5.012, 1.512, 16.563], [3.388, 3.14, 16.549], [0.183, 6.345, 16.549], [4.196, 5.531, 16.525], [0.992, 2.326, 16.525], [2.599, 0.731, 17.709], [5.804, 3.935, 17.709], [4.981, 6.32, 18.825], [1.776, 3.115, 18.825], [0.996, 5.539, 18.824], [4.2, 2.335, 18.824], [3.422, 4.76, 18.825], [0.217, 1.556, 18.825], [2.597, 0.732, 19.941], [5.802, 3.937, 19.941], [1.802, 4.725, 21.1], [5.007, 1.52, 21.1], [3.378, 3.145, 21.087], [0.174, 6.349, 21.087], [4.193, 5.534, 21.126], [0.988, 2.329, 21.126], [2.597, 0.739, 22.294], [5.802, 3.944, 22.294]]}}], "notes_on_the_results": {"notes": ["in cell 1 the two interfaces together are rich in the semiconductor's anions, as the search could choose among a face's endings and add atoms; a real contact with fewer to draw on could have another barrier", "the chemical potentials given are in the middle of the range that the two crystals allow; the search could add or remove atoms at those, as if from a reservoir, and the interface energy includes what that gained; had the two crystals been their only source, with pure elements left over, the same cells would give about 2.3 J/m², or less if those elements reacted in turn"]}, "run_times": ["structure search with the learned potential PET-MAD (130 atoms): 602 s on 16 vCPUs (Intel Xeon).", "r²SCAN relaxation in our DFT code (130 atoms): 256 s on 16 vCPUs (Intel Xeon).", "r²SCAN single point in our DFT code (130 atoms): 639 s on 16 vCPUs (Intel Xeon)."]}